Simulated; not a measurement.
{"what": "the Si 2p and N 1s XPS lines at a defect", "defect": "a vacancy of N", "place": "3.3 Å into the amorphous Si₃N₄ from interface 2, Si(001) under Si₃N₄", "stack": "Si₃N₄ on Si(001)", "series": ["XPS lines: the N vacancy in a stack of Si₃N₄ on Si(001), by its depth at interface 2, Si(001) under Si₃N₄"], "model": "The clean cell has 253 atoms and is 11.5 × 11.5 Å in the plane. It repeats 19 Å of Si and 10 Å of amorphous Si₃N₄, with no vacuum. In the plane the Si has r²SCAN's lattice constant (a = 5.444 Å). The film is one small network of about 2.9 g/cm³, which stands in for the glass. 12% of its atoms are H, which its band edges and permittivity leave out. The channel's atoms with one, two and three bonds to N number 1, 6 and 2 at interface 1, and 2, 5 and 3 at interface 2. The cell has one twofold N atom and one fourfold N atom. The cell is one of 48 networks that were annealed by switching bonds under a model of springs, with 18 H atoms on chosen sorts of site. The learned potential PET-MAD relaxed the lowest, and r²SCAN chose among eight for a low energy, a clean gap, a small field in the channel and a usual density. The cell was aged until 47 anneals and pushes with PET-MAD proposed nothing that r²SCAN put 0.01 eV lower. r²SCAN then relaxed its atoms and its period. A real interface has many local structures, and this is only one.", "method": "XPS binding energies by ΔSCF in VASP 6.6.1, with plane waves to 420 eV and PAW potentials, in the screened hybrid HSE06, the meta-GGA r²SCAN and the GGA PBEsol, each self-consistent. A binding energy is the total energy with one core electron taken from one atom, less the ground state's, with the atoms held. The valence electrons relax about the hole. The hole is spherical and has no spin, and the other core electrons are frozen, so there are no multiplets, spin–orbit splittings, satellites or widths. The structures were relaxed beforehand in our DFT code's HSE06. The runs have the one k-point (¼, ¼, ¼). The electron leaves the cell, and the hole's periodic images are removed by this study's own solution of Komsa and Pasquarello's model, with the layers' calculated optical permittivities. That leaves a lone hole at its nearest interface, with the thick layer on each side going on for ever, and with any layer of under 8.5 Å between them as it is. No layer has free carriers. The defect has the lowest form that a search found near its site, from starts that were built by rule or proposed by learned potentials. It's named as it was built, and its bonds show what it became. Only a few of the added and near atoms have a hole. Most near ones were picked for a bond to an added atom or for the largest change of their potential in our DFT code, so they aren't typical. Each charge has the spin that a search for lower electronic states found in our DFT code, and keeps it with the hole. Of the charges that stayed at the defect, those given are up to three that HSE06 has lowest as the Fermi level crosses the gap of Si, with the one at its top, and the neutral one of a bare O vacancy. None under −4 was tried, and those over +4 only for some impurities and added protons. The defect's own images are removed by that model too, with static permittivities, and its cell is lined up with the clean stack at the far atoms. The PAW files are H, N and Si_GW. VASP's warning from BRMIX comes once, as a charged cell's run starts from neutral atoms' densities, and is harmless there. Where mixing didn't settle, a run went on by direct minimisation, and any error from FEXCP is that first try's.", "known_errors": "Against measurements, this study's HSE06 values (r²SCAN's at metals) were off on average by 0.32 eV (28.4%) in 55 shifts of atoms at interfaces or defects (with the right sign in 50 of the 51 of 0.3 eV or more), 0.33 eV (12.1%) in 16 shifts between layers (with the right sign in 16 of the 16 of 0.3 eV or more) and 0.42 eV (42% of a typical shift of 1 eV) in 38 lines counted from another element's or from a metal's Fermi level. Our marks are 25% with nine right signs in ten for each of the first two groups, and 0.5 eV for the third. By those, the first misses. Without GeO₂'s values, whose miss led us to change Ge's PAW file, the first group was 0.29 eV (26.6%) off, and the first misses. 49 more measured values have no calculated one. A measured peak's assignment to a bonding is itself often inferred, and some were measured on another shell, as Ga's and Ge's 3d. Of the shifts in the first two groups, Si's 36 were 0.20 eV (10.8%) off. As a test of the frozen core, HSE06's shifts between gas molecules were set against all-electron ΔSCF in PySCF: Si 2p was, on average over 5 shifts, 0.26 eV (12%) too large; N 1s was, on average over 5 shifts, 0.07 eV (2%) off. In r²SCAN, a cell of twice the area moved six shifts in three clean stacks by up to 0.04 eV (4% of a shift of 1 eV), and a 4 × 4 mesh of k-points by up to 0.01. A shift between two layers includes this model's interface dipole. Its error can only be judged from the band offsets, which have the functional's own error too. In our DFT code's HSE06 its barrier for holes from Si into amorphous Si₃N₄, as a mean over its interfaces, is 0.43 eV (23%) under the median of 5 laboratories' measurements. Over this study's defects the size checks average 0.02, 0.03 and 0.07 eV at charges 0, ±1 and ±2 (about 9, 3 and 6% of the initial-state changes), though far-reaching forms have none. At ±3 and ±4, where few have one, the correction for the defect's images averages 0.4 eV (25%). No higher charge has one, so those are the least sure. ", "notes": ["An unpaired electron splits the lines of the atoms that it lies on, and the values are of the mean.", "No value is given where it wasn't run, as r²SCAN's hole had drawn electrons into an empty level. That is so in HSE06 for Si189 in charge 0.", "No value is given where the hole pulls an empty level under the filled ones, and draws electrons into it, which sudden photoemission need not do. That is so in r²SCAN and PBEsol for Si189 in charge 0."], "conventions": "A shift is positive where the binding energy is higher, and counts from a layer's mean line in the clean stack: Si 2p from that of the Si and N 1s from that of the amorphous Si₃N₄. A mean line is that of the layer's regular inner atoms, with their mean initial state and the mean screening of up to three of them. A shift's initial-state part is that of the core's Kohn–Sham level in the ground state, and its final-state part is the rest, which comes from how the hole is screened. Each binding energy is calculated as a difference from the same line in a gas, and put on an absolute scale by the measured Si 2p at 107.3 eV in SiH₄ (as given in Ozaki, arXiv:1607.05544, 2016) and N 1s at 405.56 eV in NH₃ (as given in Huang, J. Chem. Theory Comput., 20, 7990, 2024). A shift uses no measured value. The valence edge of Si is its bulk's, at the layer's middle in the clean stack, in each functional's own bands, and a crystal's includes spin–orbit coupling. Its distance from this cell's last filled level is our DFT code's, with r²SCAN's for PBEsol. A measurement from the Fermi level is higher by that level's height over the edge. An IAO charge is an atom's charge in our DFT code's intrinsic atomic orbitals, in HSE06, without the hole. Atoms keep their numbers in the clean stack. A depth counts from the plane that divides two layers, which an interface's own atoms can lie on either side of. Both interfaces are Si(001) under Si₃N₄. Added atoms follow the last. A change is an atom's binding energy with the defect, less its own in the clean stack. Places in Å count from the defect's centre, with z across the layers. A size check is what a cell of twice the area, relaxed again, would add to a line's initial-state part, going by the potential at that atom in our DFT code's HSE06. The values don't include it.", "mean_lines_of_the_clean_stack": [{"line": "Si 2p", "layer": "Si", "inner_atoms": 81, "of_which_a_hole_counts_in_the_mean": 1, "shift_eV": "the zero", "Si 2p binding energy from the valence edge of Si, eV": {"HSE06": 99.15, "r²SCAN": 99.3, "PBEsol": 99.61}, "standard_deviation_of_their_initial_state_shifts_in_PBEsol_eV": 0.13, "slope_of_the_layer's_initial_state_shifts_along_z_in_PBEsol_eV_per_nm": 0.06, "part of the line that is screening by the other layers, in the continuum model, eV": 0.02}, {"line": "Si 2p", "layer": "amorphous Si₃N₄", "inner_atoms": 23, "of_which_a_hole_counts_in_the_mean": 3, "shift_eV": {"HSE06": 2.58, "r²SCAN": 2.67, "PBEsol": 2.37}, "Si 2p binding energy from the valence edge of Si, eV": {"HSE06": 101.73, "r²SCAN": 101.97, "PBEsol": 101.98}, "standard_deviation_of_their_initial_state_shifts_in_PBEsol_eV": 0.36, "slope_of_the_layer's_initial_state_shifts_along_z_in_PBEsol_eV_per_nm": -0.1, "part of the line that is screening by the other layers, in the continuum model, eV": -0.12}, {"line": "N 1s", "layer": "amorphous Si₃N₄", "inner_atoms": 18, "of_which_a_hole_counts_in_the_mean": 3, "shift_eV": "the zero", "N 1s binding energy from the valence edge of Si, eV": {"HSE06": 397.28, "r²SCAN": 397.53, "PBEsol": 397.8}, "standard_deviation_of_their_initial_state_shifts_in_PBEsol_eV": 0.38, "slope_of_the_layer's_initial_state_shifts_along_z_in_PBEsol_eV_per_nm": -0.1, "part of the line that is screening by the other layers, in the continuum model, eV": -0.11}], "the_same_atoms_in_the_clean_stack": [{"atom": "Si189", "place": "1.7 Å into the amorphous Si₃N₄ from interface 2", "bonds_angstrom": {"N241": 1.676, "N135": 1.684, "N236": 1.758, "N199": 1.786}, "iao_charge": 1.46, "Si 2p shift, eV": {"HSE06": 2.52, "r²SCAN": 2.61, "PBEsol": 2.29}, "parts_of_PBEsol's_shift_eV": {"initial_state": 1.04, "final_state": 1.25}}, {"atom": "N199", "place": "1.9 Å into the amorphous Si₃N₄ from interface 2", "bonds_angstrom": {"Si189": 1.786, "Si194": 1.878, "Si157": 1.971, "Si162": 1.972}, "iao_charge": -0.98, "N 1s shift, eV": {"HSE06": 1.36, "r²SCAN": 1.31, "PBEsol": 1.23}, "parts_of_PBEsol's_shift_eV": {"initial_state": 1.75, "final_state": -0.52}}], "with_the_defect": [{"charge": "0", "net_spin_moment_mu_B": 1, "hirshfeld_spins_in_dft's_HSE06": {"Si176": 0.11, "Si179": 0.1, "Si189": 0.38}, "Fermi levels at which our DFT code's HSE06 has it lowest of the charges that stayed at the defect, in eV over the valence edge of Si where that layer comes nearest, in a gap of 1.13 eV": [0.0, 0.0], "place": "3.3 Å into the amorphous Si₃N₄ from interface 2", "new_bonds_angstrom": {"Si176–Si179": 2.4}, "atoms_with_a_hole": [{"atom": "Si189", "which": "1.8 Å from the defect's centre", "place": "1.7 Å into the amorphous Si₃N₄ from interface 2", "bonds_angstrom": {"N241": 1.657, "N135": 1.695, "N199": 1.782}, "bond_angles_degrees": [111, 112, 117], "iao_charge": 1.1, "size_check_eV": 0.0}, {"atom": "N199", "which": "3.0 Å from the defect's centre", "place": "1.8 Å into the amorphous Si₃N₄ from interface 2", "bonds_angstrom": {"Si189": 1.782, "Si194": 1.876, "Si157": 1.953, "Si162": 1.983}, "iao_charge": -0.98, "N 1s shift, eV": {"HSE06": 1.24, "r²SCAN": 1.19, "PBEsol": 1.1}, "parts_of_PBEsol's_shift_eV": {"initial_state": 1.77, "final_state": -0.67}, "change_eV": {"HSE06": -0.12, "r²SCAN": -0.12, "PBEsol": -0.14}, "parts_of_PBEsol's_change_eV": {"initial_state": 0.02, "final_state": -0.16}, "size_check_eV": 0.01}], "near_atoms_angstrom": {"Si176": [-1.28, -0.84, -0.01], "Si179": [1.07, -1.02, -0.43], "Si189": [-0.1, 0.83, 1.59], "N241": [-1.59, 0.1, 1.49], "N216": [1.97, 0.15, -1.45], "N202": [1.91, -1.4, 1.09], "N232": [-2.68, -0.38, -1.0], "N199": [-0.05, 2.6, 1.44], "N198": [-1.74, -2.26, 0.87], "N215": [0.95, -2.58, -1.24], "N135": [0.76, 0.31, 2.95], "H148": [-2.64, 1.59, -0.54], "Si164": [2.69, 1.74, -1.01], "H144": [-0.49, -0.53, -3.35], "Si195": [1.55, -1.19, 2.81], "Si169": [-2.49, -1.27, 2.1], "N143": [-1.25, -1.18, -3.29]}, "PBEsol's initial-state changes of the near atoms' lines, with no hole, eV": {"Si176 2p": -0.06, "Si179 2p": 0.15, "Si189 2p": -0.1, "N241 1s": 0.39, "N216 1s": 0.26, "N202 1s": 0.23, "N232 1s": -0.03, "N199 1s": 0.02, "N198 1s": -0.07, "N215 1s": -0.2, "N135 1s": 0.21, "Si164 2p": 0.12, "Si195 2p": 0.04, "Si169 2p": 0.13, "N143 1s": -0.12}}, {"charge": "−1", "net_spin_moment_mu_B": 0, "Fermi levels at which our DFT code's HSE06 has it lowest of the charges that stayed at the defect, in eV over the valence edge of Si where that layer comes nearest, in a gap of 1.13 eV": [0.0, 1.13], "place": "3.3 Å into the amorphous Si₃N₄ from interface 2", "new_bonds_angstrom": {"Si157–Si189": 2.31, "Si176–Si179": 2.41}, "broken_bonds_angstrom": {"Si157–N199": 2.95}, "atoms_with_a_hole": [{"atom": "Si189", "which": "2.5 Å from the defect's centre", "place": "1.2 Å into the amorphous Si₃N₄ from interface 2", "bonds_angstrom": {"N241": 1.688, "N135": 1.731, "N199": 1.782, "Si157": 2.306}, "iao_charge": 1.08, "Si 2p shift, eV": {"HSE06": 0.88, "r²SCAN": 0.97, "PBEsol": 0.82}, "parts_of_PBEsol's_shift_eV": {"initial_state": 0.06, "final_state": 0.76}, "change_eV": {"HSE06": -1.64, "r²SCAN": -1.64, "PBEsol": -1.46}, "parts_of_PBEsol's_change_eV": {"initial_state": -0.98, "final_state": -0.48}, "size_check_eV": -0.03}, {"atom": "N199", "which": "2.4 Å from the defect's centre", "place": "2.5 Å into the amorphous Si₃N₄ from interface 2", "bonds_angstrom": {"Si189": 1.782, "Si194": 1.798, "Si162": 1.837}, "bond_angles_degrees": [99, 107, 126], "iao_charge": -1.1, "N 1s shift, eV": {"HSE06": -0.55, "r²SCAN": -0.54, "PBEsol": -0.49}, "parts_of_PBEsol's_shift_eV": {"initial_state": 0.05, "final_state": -0.54}, "change_eV": {"HSE06": -1.91, "r²SCAN": -1.85, "PBEsol": -1.72}, "parts_of_PBEsol's_change_eV": {"initial_state": -1.7, "final_state": -0.02}, "size_check_eV": -0.03}], "near_atoms_angstrom": {"Si176": [-1.24, -0.73, 0.09], "Si179": [1.07, -1.05, -0.48], "N241": [-1.62, 0.15, 1.58], "N199": [0.06, 2.27, 0.72], "N216": [1.96, 0.14, -1.48], "Si189": [-0.47, 1.28, 2.1], "N202": [1.9, -1.4, 1.04], "N232": [-2.63, -0.36, -0.97], "N198": [-1.73, -2.2, 0.9], "N135": [0.7, 0.3, 2.91], "N215": [0.95, -2.59, -1.29], "H148": [-2.66, 1.58, -0.67], "Si195": [1.48, -1.19, 2.74], "Si164": [2.69, 1.73, -1.04], "H144": [-0.46, -0.48, -3.35], "Si169": [-2.49, -1.24, 2.13], "Si194": [1.64, 2.83, 1.36]}, "PBEsol's initial-state changes of the near atoms' lines, with no hole, eV": {"Si176 2p": -0.25, "Si179 2p": -0.14, "N241 1s": 0.02, "N199 1s": -1.7, "N216 1s": -0.02, "Si189 2p": -0.98, "N202 1s": 0.0, "N232 1s": -0.24, "N198 1s": -0.26, "N135 1s": -0.47, "N215 1s": -0.38, "Si195 2p": -0.27, "Si164 2p": -0.2, "Si169 2p": -0.19, "Si194 2p": -0.65}}], "agreement_of_the_functionals_on_the_changes": {"margin": 0.1, "all methods": {"on_each_atom's_sign": {"agree": 3, "disagree": 0}, "on_each_pair's_order": {"agree": 3, "disagree": 0}}, "r²SCAN against HSE06": {"on_each_atom's_sign": {"agree": 3, "disagree": 0}, "on_each_pair's_order": {"agree": 3, "disagree": 0}, "mean_difference": 0.02, "mean_absolute_difference_as_percent_of_the_mean_size": 1.6, "mean_absolute_difference_in_changes_between_atoms_as_percent_of_their_mean_size": 3.4}, "PBEsol against HSE06": {"on_each_atom's_sign": {"agree": 3, "disagree": 0}, "on_each_pair's_order": {"agree": 3, "disagree": 0}, "mean_difference": 0.117, "mean_absolute_difference_as_percent_of_the_mean_size": 10.6, "mean_absolute_difference_in_changes_between_atoms_as_percent_of_their_mean_size": 11.7}}, "median minutes for one hole on 32 CPUs, with each functional starting from the last one's orbitals": {"PBEsol": 2.7, "r²SCAN": 3.9, "HSE06": 14.4}, "run_times": ["single points of the ground state in VASP, in PBEsol, then r²SCAN, then HSE06, 3 runs (252 to 253 atoms): 1,359 to 3,719 s each on 32 vCPUs (AMD EPYC).", "single points with a core hole in VASP, in PBEsol, then r²SCAN, then HSE06, 12 runs (252 to 253 atoms): 896 to 1,848 s each on 32 vCPUs (AMD EPYC, Intel Xeon).", "single points with a core hole in VASP, in PBEsol, then r²SCAN (252 atoms): 1,462 s on 32 vCPUs (AMD EPYC)."]}